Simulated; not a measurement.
{"formula": "Ce3UO8", "space_group": "R-3m", "property": "Bader charges", "method": {"name": "r²SCAN+U (U = 1 eV on Ce and 1 eV on uranium), with Bader's analysis of the density", "program": "our DFT code", "known_error": "In our tests on over 100 crystals, our DFT code's and VASP's mean charges of an element differed by 0.01 e in the median, and by about 0.3 e at most, in perchlorates, where our DFT code's match a calculation with all the electrons."}, "notes": ["Sites are numbered by element in the order of the structure's list, and are given only where an element's atoms differ by 0.05 e or more.", "A Bader charge is not an oxidation state: in a salt it's usually smaller, and in an alloy it also counts how the atoms share the space.", "Our own script averages the atoms' charges, and gives any maximum of the density on a bond between two like atoms of a non-metal or metalloid to those atoms.", "Electrons between the atoms, as in an electride, count as an atom's unless the density has a maximum there.", "The values leave out spin–orbit coupling.", "The remaining notes are on the crystal's structure and ground state.", "The ground state's moments on uranium are the spins alone, without the orbital moments that spin–orbit coupling brings. The real moments on uranium, and their order, may be quite different, or they may vanish.", "r²SCAN+U can choose the wrong magnetic order, or give one to a crystal that really has none."], "caution": "The crystal's structure or ground state is in some doubt; see the notes after the results.", "values": {"mean_charges_e": {"Ce": 2.36, "U": 2.87, "O": -1.25}, "charges_of_unlike_sites_e": {"Ce1": 2.42, "Ce2": 2.33}, "mean_basin_volumes_Å3": {"Ce": 15.5, "U": 14.6, "O": 12.7}}, "structure": {"cell": {"a": 3.891, "c": 37.265}, "sites": [["Ce", "3a", 0, 0, 0], ["Ce", "6c", 0, 0, 0.2502], ["U", "3b", 0, 0, 0.5], ["O", "6c", 0, 0, 0.0635], ["O", "6c", 0, 0, 0.1833], ["O", "6c", 0, 0, 0.3128], ["O", "6c", 0, 0, 0.4429]], "relaxed_in": "r²SCAN+U (U = 1 eV on Ce and 1 eV on uranium)", "starting_structure": "a calculated one from the Alexandria database"}, "ground_state": {"method": "r²SCAN+U", "program": "our DFT code", "energy_above_hull_meV_per_atom": 3, "magnetic_order": "ferromagnetic", "kind_of_order_is_decided_in_this_method": false}, "notes_on_the_results": {"notes": ["The remaining notes are on the crystal's structure and ground state.", "The magnetic order is undecided, since the lowest states are too close to rank with confidence.", "An order of the f orbitals strains the crystal by up to 0.7%, which is averaged out in the structure that is given.", "The crystal comes out as a metal with its U, which suits insulators: a U favours moments, and an order of charges or orbitals that would open a gap can be missed."]}, "run_times": {"this_property": ["Our DFT code, r²SCAN+U single point with Bader charges (12 atoms, 676 k-points, spin-polarised): 96 s on 16 vCPUs (AMD EPYC)."]}}